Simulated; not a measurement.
{"formula": "Ga2O3", "space_group": "R-3c", "property": "Seebeck coefficient against doping and temperature", "of": {"carriers": "holes"}, "method": {"name": "Boltzmann equation at a constant relaxation time, on HSE06's bands with spin–orbit coupling, as our own script fitted them to its levels and r²SCAN's", "program": "The DFT code and BoltzTraP2 26.3.1", "known_error": "In our only tests with gaps over 1 eV in r²SCAN, on three oxides and TiCoSb, whose gaps reach 2.2 eV, it fell short of all 14 measured coefficients, typically by a third."}, "notes": ["BoltzTraP2 interpolated the bands from 224 k-points that symmetry leaves distinct, and misses further points near the edges by about 3 meV.", "Each mass is that of one parabolic band with as many holes and the same conductivity or Seebeck coefficient.", "The values without an axis are for grains of all orientations side by side.", "While one sign of carrier conducts, the coefficient depends on how the relaxation time changes with energy, and not on its length. The second set of values has scattering in proportion to the density of states, which in doped crystals missed measurements by more, nearly always falling short, and sometimes had the wrong sign.", "Doping only moves the Fermi level in the static crystal's bands, which is crude at 10²¹ per cm³. Phonon drag and polarons are left out, and whether the crystal can be so doped or so heated isn't calculated.", "The remaining notes are on the crystal's structure and ground state.", "The measured crystal that matches it was made under high pressure, and may be only metastable at normal pressure.", "A real form can lie above another if it is made at high pressure or temperature. DFT can also misrank two forms, as r²SCAN puts rutile above anatase, and hcp Co above bcc.", "The gap in r²SCAN is typically 20 to 30% too narrow, by our tests."], "caution": "Some of these results are doubtful; see the notes after them.", "structure": {"cell": {"a": 4.984, "c": 13.443}, "sites": [["Ga", "12c", 0, 0, 0.1446], ["O", "18e", 0.3036, 0, 0.25]], "relaxed_in": "r²SCAN", "starting_structure": "a measured one from the Crystallography Open Database"}, "values": {"net_doping_per_cm3": [1e+18, 1e+19, 1e+20, 1e+21], "seebeck_coefficient_microvolt_per_K": {"300 K": [718, 520, 324, 142], "600 K": [818, 620, 423, 233], "900 K": [880, 682, 484, 290]}, "seebeck_coefficient_with_scattering_by_density_of_states_microvolt_per_K": {"300 K": [659, 461, 266, 97], "600 K": [752, 554, 357, 167], "900 K": [811, 613, 415, 222]}, "seebeck_coefficient_by_axis_microvolt_per_K": {"a": {"300 K": [710, 511, 315, 134], "600 K": [806, 608, 411, 221], "900 K": [871, 672, 475, 282]}, "c": {"300 K": [735, 537, 341, 156], "600 K": [838, 639, 442, 251], "900 K": [893, 695, 497, 302]}}, "conductivity_over_relaxation_time_1e18_per_ohm_m_s": {"300 K": [0.016, 0.16, 1.5, 14], "600 K": [0.012, 0.12, 1.2, 11], "900 K": [0.0094, 0.094, 0.93, 9.0]}, "conductivity_over_relaxation_time_by_axis_1e18_per_ohm_m_s": {"a": {"300 K": [0.016, 0.16, 1.5, 13], "600 K": [0.011, 0.11, 1.1, 9.9], "900 K": [0.0083, 0.083, 0.82, 7.8]}, "c": {"300 K": [0.015, 0.15, 1.5, 15], "600 K": [0.013, 0.13, 1.3, 13], "900 K": [0.012, 0.12, 1.2, 11]}}, "fermi_level_below_the_valence_band_top_eV": {"300 K": [-0.15, -0.1, -0.03, 0.04], "600 K": [-0.37, -0.25, -0.13, 0.0], "900 K": [-0.62, -0.44, -0.26, -0.07]}, "conductivity_mass_in_electron_masses": {"300 K": [1.8, 1.8, 1.8, 2.1], "600 K": [2.4, 2.4, 2.4, 2.6], "900 K": [3.0, 3.0, 3.0, 3.1]}, "seebeck_mass_in_electron_masses": {"300 K": [5.7, 5.7, 5.7, 5.7], "600 K": [6.2, 6.2, 6.2, 6.4], "900 K": [6.6, 6.7, 6.7, 6.7]}, "highest_power_factor_over_relaxation_time_1e10_W_per_m_K2_s": {"300 K": 28, "600 K": 59, "900 K": 76}, "doping_at_that_power_factor_per_cm3": {"300 K": 8e+20, "600 K": 1e+21, "900 K": 1e+21}, "seebeck_coefficient_at_that_power_factor_microvolt_per_K": {"300 K": 161, "600 K": 233, "900 K": 290}, "gap_of_these_bands_eV": 4.62}, "ground_state": {"method": "r²SCAN", "program": "dft", "energy_above_hull_meV_per_atom": 18, "magnetic_order": "none"}, "notes_on_the_results": {"notes": ["The bands are r²SCAN's, corrected by a fit to HSE06's own levels at 46 k-points. Near the edges the fit misses a point that is left out of it by about 6 meV, on average.", "The bands have a gap of 4.62 eV, against a gap of 3.55 eV in r²SCAN with spin–orbit coupling.", "Within 0.3 eV of their top, the valence bands have maxima at a point near k = (0.17, 0.17, 0) (6 valleys), at a point near k = (0.26, 0, 0.01) (6 valleys, 0.15 eV lower), at the zone-boundary point k = (0, 0.5, 1) (3 valleys, 0.16 eV lower), at the zone-boundary point k = (0, 0.5, 1) (3 valleys, 0.25 eV lower) and further off at other points. Here k is in the reciprocal axes of the conventional cell. Near the valence band's top the fit misses one of HSE06's own levels by 28 meV, so a valley there may be only the fit's, and the holes' masses and coefficients may be well off. Valleys with a barrier of under 15 meV between them count as one.", "The highest power factor is sought among the dopings of 10¹⁷ to 10²¹ per cm³ that give the coefficient the carriers' own sign, and leave the Fermi level within 0.5 eV of the gap. At 600 and 900 K it is still rising at one of those limits.", "The remaining notes are on the crystal's structure and ground state.", "The crystal lies 18 meV per atom above another structure of this formula, a measured one (COD 2004987) in space group C2/m."]}, "run_times": {"this_property": ["r²SCAN+SOC single point with band energies, 3 runs (10 atoms, 98 k-points): from 11 s (bands at 49 k-points) to 28 s (bands at 89 k-points) on 16 vCPUs (AMD EPYC), summing to 54 s.", "r²SCAN+SOC single point with band energies, 3 runs (10 atoms, 98 k-points): from 28 s (bands at 19 k-points) to 49 s (bands at 18 k-points) on 4 vCPUs (Intel Xeon), summing to 1.9 min.", "Gaussian-process model of a hybrid's correction to the bands, 3 runs: 2 s each on 4 vCPUs (AMD EPYC), summing to 6 s.", "HSE06+SOC single point with band energies, 2 runs (10 atoms, 50 k-points, light settings): 5.8 min (bands at 20 k-points) and 13 min (bands at 16 k-points) on 16 vCPUs.", "BoltzTraP2, band interpolation and Boltzmann transport (10 atoms, 10 bands, 224 irreducible k-points): 9 s on 4 vCPUs (AMD EPYC).", "BoltzTraP2, band interpolation and search for valleys (10 atoms, 10 bands, 224 irreducible k-points): 4 s on 4 vCPUs (AMD EPYC).", "Together these used 5.4 vCPU-hours."]}}